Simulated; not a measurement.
{"material": "amorphous SiO₂/largely crystalline HfO₂ with an oxide layer of 75% Nd and 25% In", "family": "dipole layers between amorphous silica and largely crystalline hafnia", "design": {"dopant": "In", "codopant": "Nd", "share": 75}, "added_cations_1e14_per_cm2": {"In": 1.81, "Nd": 5.44}, "method": "Learned potentials made this structure. NEP89 quenched the two films, and PET-MAD relaxed them, and then, with every mass set to 25 u, melted the middle of the stack at 5000 K, held it at 3200 K for 4.5 ps, cooled it to 1400 K in 9 ps and then to 100 K, and relaxed it. r²SCAN in our DFT code at 500 eV (PAW, Γ point, dipole correction) then relaxed it for up to 12 steps, towards 0.12 eV/Å. Atoms tagged 0 stayed where the potentials put them, and those tagged 2 moved as one body. The undoped stacks' and crystalline oxides' values were calculated beforehand in our DFT code, with the same PAW files. A threshold shift is the vacuum step of a blank, which is the same stack with a layer of HfO₂, less this stack's. The learned potential is poor for open 4f shells, so it melted La in place of Nd, and only the DFT relaxation tells the two apart. There Nd is trivalent, with its 4f electrons held in the core, so their levels are left out of the gap.", "check_against_measurements": "This method missed its check: for six elements, differences between mean shifts were 0.32 V off, where 0.25 was allowed and predicting no change gives 0.44. That supports a large change's direction, and not its size. The other quantities are unchecked. No measured shift was compared for In. No measured shift was compared for Nd.", "limits": "There is no silicon channel, gate metal or fixed charge, and the layer was put at the interface by hand. The potentials have no explicit long-range electrostatics. PET-MAD's energies favour large dipoles more than r²SCAN's do, so it probably exaggerates differences between layers. The slab's free faces can set its gap. The melt's height is fixed by an assumed volume for each oxide, which the added thickness mostly repeats.", "note": "This is one small glass. Its step scatters from glass to glass by 0.6 to 1.2 V, depending on the layer, so only the mean of many is a prediction. A state's shares are as our DFT code divides it among the atoms, and another division would give other shares.", "caution": "Some of these results are doubtful; see the notes after them.", "zero_of_the_shifts": "The blank only adds HfO₂ to HfO₂, which should shift nothing, yet its vacuum step lies 0.26 ± 0.05 V from that of the stack with no layer, for an unknown cause. So the zero of these shifts is unsure by about that much, and those from the blank were mostly more negative than the measured ones.", "threshold_shift_of_all_cells_V": {"mean": -0.506, "standard_error": 0.07, "cells": 128, "mean_from_the_stack_with_no_layer": -0.242}, "r2SCAN": {"vacuum_step_hafnia_less_silica_eV": -1.707, "slab_gap_eV": 4.055, "highest_filled_state_shares": {"O": 0.95, "Si": 0.01, "Hf": 0.03, "Nd": 0.02, "In": 0.0}, "lowest_empty_state_shares": {"O": 0.57, "Si": 0.05, "Hf": 0.08, "Nd": 0.06, "In": 0.25}, "threshold_shift_V": 0.318, "largest_force_left_eV_per_angstrom": 0.327, "dopants": {"In": {"effective_coordination_number": 3.69, "oxygen_bond_angstrom": 2.092, "share_of_its_oxygens_on_Si": 0.62, "share_of_its_oxygens_on_Hf": 0.12}, "Nd": {"effective_coordination_number": 6.0, "oxygen_bond_angstrom": 2.416, "share_of_its_oxygens_on_Si": 0.52, "share_of_its_oxygens_on_Hf": 0.55}}, "Si_O_Si_bridges": 40, "oxygens_on_one_Si": 16, "O_O_bonds": 0}, "structure_from_the_learned_potentials": {"cell_angstrom": [10.5, 10.5, 29.0], "elements": "O O O Si O O Si Si O O O O O O Si O O Si Si O O O Si O O Si Si Si Si O O O Si Si O O O O O O O O O Si O Si O O O O O O Si Si Si O Si O Si O Si O O Si O Si Si O O O O O O O Hf O O O Hf O O O Hf O O O O Hf Hf Hf O Hf Hf Hf O Hf Hf O Hf O Hf Hf O O O Hf Hf O O O O O Hf O O O Hf O O O Hf Hf O Hf O Hf Hf O O O O O O O O O Hf O O O O O O O Nd O Nd O Nd O In O Nd O O O O In Nd O O Nd O O", "tags": "00101011101100111000011000001111010101111000110011001100011111110000110021212221121112122211212111211121221221111212221222212111111222112222121211111111111111111111", "positions_angstrom": [[1.993, 1.491, 8.69], [4.124, 2.274, 7.293], [3.562, 7.057, 11.958], [9.264, 4.665, 5.769], [8.604, 10.018, 10.368], [5.684, 2.677, 5.262], [5.118, 8.967, 8.926], [3.482, 2.423, 11.293], [8.223, 1.819, 9.526], [8.797, 4.752, 7.324], [6.825, 0.471, 12.084], [0.331, 5.671, 9.224], [2.145, 7.383, 7.753], [10.11, 0.345, 8.446], [1.066, 4.019, 12.576], [10.033, 8.812, 15.72], [3.44, 3.08, 9.773], [0.971, 0.713, 7.683], [4.201, 2.12, 5.688], [4.209, 0.537, 5.325], [8.827, 8.846, 5.779], [3.108, 0.903, 11.692], [8.572, 0.377, 8.93], [0.707, 1.694, 6.4], [6.186, 9.282, 5.758], [2.077, 8.446, 6.521], [9.853, 7.606, 6.088], [4.667, 9.713, 6.146], [7.682, 3.08, 16.312], [6.285, 6.005, 10.785], [2.507, 1.306, 14.764], [2.559, 3.462, 12.203], [0.854, 7.152, 8.718], [10.344, 9.166, 14.099], [7.365, 2.613, 7.393], [5.055, 2.665, 11.714], [4.688, 10.034, 7.735], [3.815, 8.662, 9.811], [7.314, 2.776, 12.924], [1.584, 7.54, 10.153], [1.601, 3.499, 15.988], [10.065, 7.369, 7.715], [2.804, 2.816, 5.114], [7.881, 3.848, 8.31], [6.06, 9.8, 9.935], [7.153, 9.738, 11.078], [1.689, 9.894, 7.125], [1.978, 3.761, 7.391], [8.608, 4.218, 9.753], [9.184, 6.397, 11.224], [3.549, 8.567, 5.845], [7.71, 10.076, 7.782], [6.036, 1.817, 12.727], [9.785, 5.173, 10.326], [2.926, 2.761, 8.26], [8.186, 3.61, 5.096], [1.425, 3.113, 6.006], [5.834, 7.525, 8.549], [8.354, 7.202, 12.364], [9.518, 9.861, 18.171], [5.659, 6.02, 9.297], [1.285, 6.908, 16.426], [7.328, 8.35, 11.839], [3.217, 7.27, 10.383], [9.304, 6.249, 5.352], [7.235, 2.443, 5.77], [7.643, 9.903, 6.171], [7.726, 0.898, 5.48], [6.427, 4.805, 8.488], [0.071, 4.074, 11.256], [0.268, 4.088, 5.436], [0.856, 7.983, 5.537], [8.392, 4.842, 23.852], [9.585, 4.85, 20.244], [1.847, 3.089, 23.476], [4.436, 10.48, 18.068], [8.389, 1.343, 23.847], [0.376, 10.09, 22.09], [9.762, 8.339, 22.377], [2.072, 1.586, 19.433], [7.083, 10.36, 17.972], [0.374, 3.091, 22.088], [5.696, 5.548, 18.351], [8.151, 1.664, 15.661], [6.603, 7.167, 19.151], [3.099, 10.097, 21.892], [4.301, 5.268, 14.125], [1.848, 10.09, 23.478], [1.848, 6.589, 23.471], [7.099, 6.59, 23.479], [4.063, 8.839, 14.731], [3.319, 3.202, 19.747], [4.514, 8.342, 22.374], [3.224, 10.198, 19.637], [3.142, 8.342, 23.844], [8.225, 10.127, 19.756], [8.4, 6.516, 19.733], [6.265, 6.317, 16.613], [7.095, 3.089, 23.476], [3.993, 6.041, 9.551], [8.461, 3.119, 19.704], [0.754, 1.977, 15.081], [0.699, 1.341, 23.904], [4.418, 4.957, 20.24], [3.142, 4.839, 23.842], [9.762, 1.34, 22.376], [0.389, 1.015, 18.542], [5.951, 8.344, 23.904], [5.624, 3.089, 22.086], [3.991, 6.595, 18.055], [7.113, 1.402, 20.097], [7.235, 4.711, 19.426], [8.592, 10.333, 16.296], [3.101, 6.592, 21.888], [9.435, 7.955, 13.371], [5.626, 6.592, 22.09], [4.509, 1.339, 22.376], [0.701, 4.843, 23.902], [9.313, 6.827, 17.894], [8.35, 10.09, 21.893], [7.097, 10.09, 23.476], [9.76, 4.84, 22.377], [8.392, 8.34, 23.85], [5.81, 1.448, 18.592], [0.701, 8.337, 23.902], [2.95, 6.522, 19.747], [0.432, 8.161, 17.687], [8.795, 4.271, 16.227], [1.177, 7.111, 19.187], [4.458, 1.354, 20.246], [1.625, 9.718, 18.494], [8.349, 6.59, 21.894], [0.376, 6.59, 22.082], [5.95, 4.84, 23.901], [10.053, 2.86, 18.464], [2.054, 4.6, 19.259], [4.513, 4.84, 22.372], [5.948, 1.34, 23.902], [3.095, 3.086, 21.889], [3.141, 1.342, 23.852], [3.892, 8.377, 20.195], [8.346, 3.094, 21.892], [9.141, 8.366, 20.28], [5.628, 10.091, 22.083], [2.486, 6.935, 14.285], [4.648, 3.164, 18.203], [0.471, 4.841, 17.572], [7.351, 8.894, 15.711], [9.006, 1.948, 11.817], [0.245, 2.792, 13.308], [3.344, 10.383, 13.529], [1.393, 9.035, 13.685], [4.1, 3.227, 15.192], [5.11, 1.332, 13.953], [0.089, 0.885, 16.582], [7.421, 2.631, 17.91], [9.623, 1.078, 20.196], [5.374, 5.904, 12.552], [5.283, 8.598, 16.704], [7.415, 6.287, 13.33], [9.767, 0.177, 13.974], [8.247, 6.606, 15.578], [1.077, 5.36, 13.396], [6.218, 3.508, 15.822]]}, "structure_after_r2SCAN": {"cell_angstrom": [10.5, 10.5, 29.0], "elements": "O O O Si O O Si Si O O O O O O Si O O Si Si O O O Si O O Si Si Si Si O O O Si Si O O O O O O O O O Si O Si O O O O O O Si Si Si O Si O Si O Si O O Si O Si Si O O O O O O O Hf O O O Hf O O O Hf O O O O Hf Hf Hf O Hf Hf Hf O Hf Hf O Hf O Hf Hf O O O Hf Hf O O O O O Hf O O O Hf O O O Hf Hf O Hf O Hf Hf O O O O O O O O O Hf O O O O O O O Nd O Nd O Nd O In O Nd O O O O In Nd O O Nd O O", "tags": "00101011101100111000011000001111010101111000110011001100011111110000110021212221121112122211212111211121221221111212221222212111111222112222121211111111111111111111", "positions_angstrom": [[1.993, 1.491, 8.69], [4.124, 2.274, 7.293], [3.62, 6.96, 11.887], [9.264, 4.665, 5.769], [8.563, 10.207, 10.375], [5.684, 2.677, 5.262], [5.131, 9.017, 8.95], [3.5, 2.663, 11.262], [8.327, 1.967, 9.448], [8.797, 4.752, 7.324], [6.812, 0.748, 12.024], [0.373, 5.641, 9.156], [2.145, 7.383, 7.753], [10.11, 0.345, 8.446], [1.043, 4.244, 12.466], [10.246, 8.999, 15.348], [3.488, 3.17, 9.711], [0.971, 0.713, 7.683], [4.201, 2.12, 5.688], [4.209, 0.537, 5.325], [8.827, 8.846, 5.779], [3.179, 1.145, 11.677], [8.57, 0.469, 8.889], [0.707, 1.694, 6.4], [6.186, 9.282, 5.758], [2.077, 8.446, 6.521], [9.853, 7.606, 6.088], [4.667, 9.713, 6.146], [7.948, 3.322, 15.986], [6.341, 6.112, 10.71], [2.674, 1.621, 14.66], [2.518, 3.745, 12.015], [0.854, 7.152, 8.718], [10.464, 9.306, 13.711], [7.365, 2.613, 7.393], [5.038, 2.997, 11.748], [4.688, 10.034, 7.735], [3.837, 8.673, 9.836], [7.367, 3.123, 12.718], [1.607, 7.518, 10.144], [1.998, 3.859, 15.954], [10.065, 7.369, 7.715], [2.804, 2.816, 5.114], [7.881, 3.848, 8.31], [6.009, 9.946, 9.947], [7.112, 9.949, 11.082], [1.689, 9.894, 7.125], [1.978, 3.761, 7.391], [8.539, 4.335, 9.742], [9.158, 6.664, 10.898], [3.549, 8.567, 5.845], [7.71, 10.076, 7.782], [6.099, 2.13, 12.677], [9.724, 5.297, 10.214], [2.926, 2.761, 8.26], [8.186, 3.61, 5.096], [1.425, 3.113, 6.006], [5.881, 7.606, 8.544], [8.371, 7.367, 12.128], [9.722, 10.033, 17.678], [5.692, 6.07, 9.228], [1.299, 7.024, 15.971], [7.299, 8.556, 11.839], [3.251, 7.248, 10.336], [9.304, 6.249, 5.352], [7.235, 2.443, 5.77], [7.643, 9.903, 6.171], [7.726, 0.898, 5.48], [6.417, 4.831, 8.43], [-0.066, 4.263, 11.262], [0.268, 4.088, 5.436], [0.856, 7.983, 5.537], [8.658, 4.919, 23.366], [9.812, 4.968, 19.754], [2.114, 3.166, 22.99], [4.67, 10.509, 17.62], [8.656, 1.42, 23.361], [0.643, 10.167, 21.604], [10.029, 8.416, 21.891], [2.312, 1.656, 19.013], [7.27, 10.411, 17.487], [0.641, 3.168, 21.602], [6.093, 5.599, 17.531], [8.183, 1.934, 15.158], [6.821, 7.258, 18.609], [3.366, 10.174, 21.406], [4.399, 5.367, 14.099], [2.115, 10.167, 22.992], [2.115, 6.666, 22.985], [7.366, 6.667, 22.993], [4.15, 9.007, 14.518], [3.572, 3.274, 19.276], [4.781, 8.419, 21.888], [3.454, 10.272, 19.16], [3.409, 8.419, 23.358], [8.459, 10.206, 19.269], [8.546, 6.629, 19.281], [6.724, 6.712, 16.06], [7.362, 3.166, 22.99], [4.032, 6.067, 9.456], [8.716, 3.212, 19.239], [1.012, 2.493, 14.996], [0.966, 1.418, 23.418], [4.719, 4.968, 19.76], [3.409, 4.916, 23.356], [10.029, 1.417, 21.89], [0.613, 1.137, 18.116], [6.218, 8.421, 23.418], [5.891, 3.166, 21.6], [4.309, 6.511, 17.452], [7.346, 1.443, 19.662], [7.509, 4.797, 18.806], [8.782, 10.579, 15.74], [3.367, 6.669, 21.402], [9.585, 8.036, 13.063], [5.893, 6.669, 21.603], [4.776, 1.416, 21.89], [0.968, 4.92, 23.416], [9.531, 6.96, 17.503], [8.617, 10.167, 21.407], [7.364, 10.167, 22.99], [10.027, 4.918, 21.891], [8.659, 8.417, 23.364], [6.053, 1.468, 18.143], [0.968, 8.414, 23.416], [3.356, 6.573, 19.224], [0.608, 8.321, 17.293], [9.182, 4.394, 15.868], [1.57, 7.178, 18.628], [4.714, 1.414, 19.774], [1.823, 9.842, 18.044], [8.615, 6.667, 21.408], [0.643, 6.666, 21.596], [6.217, 4.917, 23.415], [10.36, 3.004, 18.079], [2.318, 4.707, 18.944], [4.78, 4.917, 21.886], [6.215, 1.416, 23.416], [3.362, 3.163, 21.403], [3.408, 1.419, 23.366], [4.179, 8.45, 19.695], [8.613, 3.171, 21.406], [9.433, 8.46, 19.781], [5.895, 10.168, 21.597], [2.673, 7.053, 14.045], [4.775, 3.068, 17.629], [0.679, 5.122, 17.444], [7.633, 9.126, 15.139], [9.059, 2.054, 11.795], [0.338, 2.926, 13.191], [3.342, 10.575, 13.448], [1.526, 9.22, 13.347], [4.293, 3.389, 15.249], [5.276, 1.672, 13.98], [0.233, 1.131, 16.135], [7.757, 2.609, 17.498], [9.858, 1.165, 19.734], [5.52, 5.75, 12.473], [5.689, 8.761, 16.247], [7.596, 6.358, 13.131], [9.676, 0.218, 13.566], [8.753, 6.819, 15.147], [1.038, 5.536, 13.363], [6.513, 4.111, 15.9]]}, "notes_on_the_results": {"known_limit": "Where our DFT code holds a lanthanide's 4f shell in the core, it uses pslibrary's PAW files with an added f projector. That projector was set by agreement with VASP, so a repeat in VASP isn't wholly independent. "}, "run_times": ["melt and quench of 2 cells with the learned potential PET-MAD, 64 runs (164 atoms): 2,383 to 6,488 s each on 4 vCPUs (AMD EPYC, Intel Xeon).", "r²SCAN relaxation in our DFT code, 128 runs (164 atoms): 178 to 1,226 s each on 16 vCPUs (AMD EPYC, Intel Xeon).", "HSE06 single point in our DFT code, 4 runs (164 atoms): 500 to 1,017 s each on 16 vCPUs (AMD EPYC, Intel Xeon)."]}